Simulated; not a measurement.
{"title": "SiCl₂(g) + Cl* → SiCl₃*, at a surface Si atom on Cl-covered Si₀.₇₅Ge₀.₂₅(001)-2×1, strained to the lattice of Si (−1.0%)", "sort": "insertion in a surface bond", "process": "epitaxy on Si₀.₇₅Ge₀.₂₅ from the vapour, or its doping, pretreatment or contamination", "equation": "SiCl₂(g) + Cl* → SiCl₃*", "surface": "Cl-covered Si₀.₇₅Ge₀.₂₅(001)-2×1, strained to the lattice of Si (−1.0%): rows of dimers, eight to a cell. Each dangling bond bears Cl. The site is a surface Si atom. In the equation, * marks a group on the surface.", "molecules": ["dichlorosilylene"], "series": [{"series": "insertion in a surface bond, as the crystal changes (reaction: SiCl₂(g) + Cl* → SiCl₃*; face: (001)-2×1; cover of the other sites: Cl; strain: that of growth on Si; at a surface Si atom)", "what_changes": "the crystal", "here": "Si₀.₇₅Ge₀.₂₅"}], "method": {"slab": "The slab has 7 atomic layers, and was built, before its strain, at the weighted mean of the r²SCAN+rVV10 lattice constants of Si and Ge. Its atoms are in one fixed random arrangement, apart from the site's, and other arrangements would give other values. Its lowest two layers are held, as is the underside's ending of H. The top's reconstruction and cover were chosen, and weren't tested against others. For this record DFT relaxed all but the 64 held atoms of the slab's 160 (Ge₂₇Si₈₅H₃₂Cl₁₆), in a periodic cell of 15.37 by 15.37 Å at 90° (2.36 nm²) that is 27.5 Å high.", "dft": "Plane-wave PAW DFT in our DFT code, with a cutoff of 510 eV (around which the plane waves fade out), the single k-point (0.25, 0.25), Gaussian smearing of 0.02 eV and a dipole correction. Each gas is one molecule in a box, at the same cutoff. Structures were converged on r²SCAN+rVV10's own forces, to 0.03 eV/Å unless a doubt says otherwise, by our optimiser, in which a learned potential only chooses the next point. Each energy is then a single point with a search for lower electronic states, magnetic ones included. The values in HSE06-D3(BJ), rev-vdW-DF2, RPBE and ωB97M-V are such single points on r²SCAN+rVV10's structures, and not those methods' own minima or saddles. RPBE has no dispersion term, so can put a state that dispersion binds, as it does a large adsorbed molecule, far too high.", "search": "Paths were searched with the potential PET-MAD (PET-MAD-S 1.6, learned from r²SCAN without spin), with D3(BJ) added. From 1 choice of reacting atoms it relaxed 97 poses with the bonds half made, tried to climb from 3 of them to saddles, and drove the bonds from 10 other starts, and found 10 paths, repeats included. One of the lowest paths was then tried in DFT. Each saddle has a negative curvature in DFT, and was followed down on both sides. A lower path, or another reaction altogether, may exist. Any barrier between the gas and the path's start wasn't searched for in DFT.", "clusters": "A value “on a cluster” is the slab's in ωB97M-V, plus the named method's less ωB97M-V's on H9Cl3GeSi4, which is cut from each structure around the reacting atoms, with H on its 9 cut bonds. A gas is its own cluster. Those runs are our DFT code's, all-electron and scalar-relativistic, with the functionals in x2c-TZVPPall with added diffuse functions, and with no counterpoise correction. CCSD(T) is on restricted Hartree–Fock orbitals, with a frozen core and frozen natural orbitals, in x2c-TZVPPall, and MP2 adds the step to x2c-QZVPPall with diffuse functions, without extrapolating. Whatever the cluster leaves out, such as most of a molecule's binding by dispersion, stays the hybrid's. As a test of the cut, the change from r²SCAN+rVV10 to ωB97M-V in the barrier differs by 0.01 eV between cluster and slab, or 3% of that value.", "zero_point_terms": "They are harmonic, from the vibrations of 8 atoms at and around the reacting bonds, with all the others held. Each is for r²SCAN+rVV10's own states, and needn't suit a method whose value is between others.", "warnings": "The optimiser's points go through the program's interface for dynamics, which can warn of a trajectory's energy whenever the search jumps to an unrelated structure. A real change of electronic state at a given structure shows against its single point, and is then listed as a doubt."}, "known_errors": ["This sort of step hasn't been checked against measurements. Where 17 of our saddles' energies from the gas were set against experiments, mostly for small molecules on silicon and metals, r²SCAN+rVV10 was off by 0.38 eV on average (70% of their mean size), and too low in 16. On the same structures the error was 0.30 eV (55%) in rev-vdW-DF2, 0.28 eV (51%) in RPBE.", "In 94 random steps of this kind, a second search with two to four times the tries found a path more than 0.1 eV lower, or one with no barrier, in 6, where barriers averaged 1.0 eV. Six slower ones hadn't ended, and neither search can find a mechanism that wasn't among its routes.", "On our structures, mostly of non-metals, VASP's single points repeated 133 of r²SCAN+rVV10's barriers to 0.008 eV on average (1% of their mean size), and 159 reaction energies to 0.012 eV (1%). A finer k-mesh moved such values by under 0.01 eV on average (under 1%), and by 0.17 eV at most.", "Energies are electronic ones, extrapolated to no smearing, with no zero-point, thermal or entropy terms and no spin–orbit coupling. They hold for this slab and coverage, and the slab's size wasn't varied for this case."], "reacting_bonds": {"site_and_mechanism": "the Si atom enters the Si–Cl bond", "bonds_to_form": ["Si161–Si11", "Si161–Cl159"], "bonds_to_break": ["Si11–Cl159"]}, "outcome": "One saddle was found on the path.", "values": [{"quantity": "barrier", "definition": "The energy of the saddle less that of the path's start.", "eV": {"r²SCAN+rVV10": 0.28, "CCSD(T) on a cluster": 0.51, "HSE06-D3(BJ)": 0.29, "rev-vdW-DF2": 0.33, "RPBE": 0.81, "ωB97M-V": 0.49}, "agreement": "The slab's 4 methods with dispersion span 0.21 eV, or 75% of r²SCAN+rVV10's value.", "zero_point_term_to_add_eV": {"r²SCAN+rVV10": 0.0}}, {"quantity": "saddle's energy from the gas", "definition": "The energy of the saddle less that of the reactants apart. It's negative where the saddle lies below the gas's level.", "eV": {"r²SCAN+rVV10": 0.01, "CCSD(T) on a cluster": 0.23, "HSE06-D3(BJ)": -0.07, "rev-vdW-DF2": 0.09, "RPBE": 0.97, "ωB97M-V": 0.19}, "agreement": "The slab's 4 methods with dispersion disagree on the sign, and span 0.26 eV.", "zero_point_term_to_add_eV": {"r²SCAN+rVV10": 0.02}}, {"quantity": "reverse barrier", "definition": "The energy of the saddle less that of the path's end.", "eV": {"r²SCAN+rVV10": 1.71, "CCSD(T) on a cluster": 1.86, "HSE06-D3(BJ)": 1.7, "rev-vdW-DF2": 1.44, "RPBE": 1.42, "ωB97M-V": 1.69}, "agreement": "The slab's 4 methods with dispersion span 0.27 eV, or 16% of r²SCAN+rVV10's value.", "zero_point_term_to_add_eV": {"r²SCAN+rVV10": -0.05}}, {"quantity": "largest rise", "definition": "Each method's own largest rise from one state to a later one, between the reactants and the products, among the states that it calculated. In r²SCAN+rVV10 it's from the path's start to the saddle.", "eV": {"r²SCAN+rVV10": 0.28, "CCSD(T) on a cluster": 0.51, "HSE06-D3(BJ)": 0.29, "rev-vdW-DF2": 0.33, "RPBE": 0.97, "ωB97M-V": 0.49}, "agreement": "The slab's 4 methods with dispersion span 0.21 eV, or 75% of r²SCAN+rVV10's value.", "zero_point_term_to_add_eV": {"r²SCAN+rVV10": 0.0}}, {"quantity": "adsorption energy", "definition": "The energy of the path's start less that of the reactants apart. It's negative where the gas binds, before it reacts. Only places near the reacting sites were searched.", "eV": {"r²SCAN+rVV10": -0.27, "CCSD(T) on a cluster": -0.28, "HSE06-D3(BJ)": -0.36, "rev-vdW-DF2": -0.24, "RPBE": 0.16, "ωB97M-V": -0.3}, "agreement": "The slab's 4 methods with dispersion agree on the sign, and span 0.12 eV, or 44% of r²SCAN+rVV10's value. RPBE, without dispersion, has the opposite sign to r²SCAN+rVV10.", "zero_point_term_to_add_eV": {"r²SCAN+rVV10": 0.01}}, {"quantity": "reaction energy", "definition": "The energy of the path's end less that of the reactants apart. It's negative where the step releases energy. The product is the minimum in which this path ends, and may not be the lowest.", "eV": {"r²SCAN+rVV10": -1.71, "CCSD(T) on a cluster": -1.63, "HSE06-D3(BJ)": -1.77, "rev-vdW-DF2": -1.36, "RPBE": -0.45, "ωB97M-V": -1.5}, "agreement": "The slab's 4 methods with dispersion agree on the sign, and span 0.41 eV, or 24% of r²SCAN+rVV10's value. RPBE, without dispersion, has the same sign as r²SCAN+rVV10.", "zero_point_term_to_add_eV": {"r²SCAN+rVV10": 0.06}}], "rate_constants": {"about": "log₁₀ of rates in s⁻¹ over one saddle at one site, by harmonic transition-state theory. Each takes its method's energies, and r²SCAN+rVV10's quantum vibrations of the atoms that the zero-point terms cover, with those under 50 cm⁻¹ raised to that. The spread is that of the methods with dispersion. It isn't the whole error, since tunnelling, other paths, anharmonic motion and the other atoms' entropy are left out. None is given where a barrier is too low for the theory, or from a molecule that the method binds by under 3kT. They haven't been checked against measurements, and aren't rates of growth or etching.", "tables": [{"of": "From the gas over the saddle. It's for a free site and an ideal gas at 1 Torr, and holds while adsorbed molecules mostly desorb again. None is given where they would mostly fill the site.", "rates": [{"celsius": 400, "log10_per_second": {"r²SCAN+rVV10": 0.4, "CCSD(T) on a cluster": -1.2, "HSE06-D3(BJ)": 1.0, "rev-vdW-DF2": -0.2, "RPBE": -6.7, "ωB97M-V": -0.9}, "spread_in_decades": 2.2}, {"celsius": 600, "log10_per_second": {"r²SCAN+rVV10": 0.7, "CCSD(T) on a cluster": -0.6, "HSE06-D3(BJ)": 1.1, "rev-vdW-DF2": 0.2, "RPBE": -4.8, "ωB97M-V": -0.4}, "spread_in_decades": 1.7}, {"celsius": 800, "log10_per_second": {"r²SCAN+rVV10": 0.9, "CCSD(T) on a cluster": -0.2, "HSE06-D3(BJ)": 1.2, "rev-vdW-DF2": 0.5, "RPBE": -3.6, "ωB97M-V": 0.0}, "spread_in_decades": 1.4}, {"celsius": 1000, "log10_per_second": {"r²SCAN+rVV10": 1.0, "CCSD(T) on a cluster": 0.1, "HSE06-D3(BJ)": 1.3, "rev-vdW-DF2": 0.7, "RPBE": -2.8, "ωB97M-V": 0.3}, "spread_in_decades": 1.2}]}, {"of": "From the path's start over the saddle. The molecule can desorb instead, so this doesn't rank gases by how readily they react.", "rates": [{"celsius": 400, "log10_per_second": {"r²SCAN+rVV10": 9.4, "CCSD(T) on a cluster": 7.7, "HSE06-D3(BJ)": 9.3, "rev-vdW-DF2": 9.0, "RPBE": null, "ωB97M-V": 7.8}, "spread_in_decades": 1.7}, {"celsius": 600, "log10_per_second": {"r²SCAN+rVV10": 9.9, "CCSD(T) on a cluster": 8.5, "HSE06-D3(BJ)": 9.8, "rev-vdW-DF2": 9.6, "RPBE": null, "ωB97M-V": 8.6}, "spread_in_decades": 1.4}, {"celsius": 800, "log10_per_second": {"r²SCAN+rVV10": null, "CCSD(T) on a cluster": null, "HSE06-D3(BJ)": 10.1, "rev-vdW-DF2": null, "RPBE": null, "ωB97M-V": 9.2}}, {"celsius": 1000, "log10_per_second": {"r²SCAN+rVV10": null, "CCSD(T) on a cluster": null, "HSE06-D3(BJ)": 10.3, "rev-vdW-DF2": null, "RPBE": null, "ωB97M-V": null}}]}, {"of": "Backwards from the path's end over the saddle.", "rates": [{"celsius": 400, "log10_per_second": {"r²SCAN+rVV10": 0.8, "CCSD(T) on a cluster": -0.3, "HSE06-D3(BJ)": 0.9, "rev-vdW-DF2": 2.8, "RPBE": 3.0, "ωB97M-V": 1.0}, "spread_in_decades": 3.1}, {"celsius": 600, "log10_per_second": {"r²SCAN+rVV10": 3.7, "CCSD(T) on a cluster": 2.9, "HSE06-D3(BJ)": 3.8, "rev-vdW-DF2": 5.3, "RPBE": 5.4, "ωB97M-V": 3.9}, "spread_in_decades": 2.4}, {"celsius": 800, "log10_per_second": {"r²SCAN+rVV10": 5.6, "CCSD(T) on a cluster": 4.9, "HSE06-D3(BJ)": 5.7, "rev-vdW-DF2": 6.8, "RPBE": 7.0, "ωB97M-V": 5.7}, "spread_in_decades": 1.9}, {"celsius": 1000, "log10_per_second": {"r²SCAN+rVV10": 6.8, "CCSD(T) on a cluster": 6.3, "HSE06-D3(BJ)": 6.9, "rev-vdW-DF2": 7.9, "RPBE": 8.0, "ωB97M-V": 6.9}, "spread_in_decades": 1.6}]}]}, "states": {"about": "All of these are r²SCAN+rVV10's, unless a key names another method. An atom's number is its place in the cell, and a bonded neighbour is any atom within about 1.3 times the sum of the covalent radii, which at a saddle can be a mere contact. Energies count from the surface before the step, with any arriving gas far away. An imaginary wavenumber is from DFT's curvature along a direction that the optimiser's model gave, so its size is a lower limit. Bader's charges are left out where their basins were doubtful, and on a slab with covalent bonds between like atoms, where their signs can mislead. Löwdin's are on another scale, and are too positive by the electrons that their orbitals miss, as their mean shows. A slab's gap and edges are those of the whole thin slab at its k-points, surface states and underside included, so they aren't the material's own. Those points omit Γ, so they can overstate even the slab's gap, and serve only to compare states. Where a molecule has no bound empty level, its LUMO is a state of its box. The dipole is the whole cell's, and is positive where its positive end is on top.", "in_order": [{"state": "the surface before the step", "is": "a minimum", "lengths_Å": {"Si11–Cl159": 2.05}, "bonded_neighbours_Å": {"Si11": "Cl159 2.05, Si27 2.34, Si12 2.41, Ge23 2.38", "Cl159": "Si11 2.05"}, "loewdin_charges_e": {"Si11": 0.4, "Cl159": -0.18, "mean of all atoms": 0.04}, "gap_eV": {"r²SCAN+rVV10": 1.8, "HSE06-D3(BJ)": 2.26}, "band_edges_from_the_vacuum_eV": {"r²SCAN+rVV10": {"highest_filled": -6.32, "lowest_empty": -4.52}, "HSE06-D3(BJ)": {"highest_filled": -6.64, "lowest_empty": -4.38}}, "dipole_e_Å": -1.31}, {"state": "the arriving gas", "is": "a molecule of SiCl₂", "bonded_neighbours_Å": {"Si161": "Cl162 2.08, Cl163 2.08"}, "loewdin_charges_e": {"Si161": 0.6, "mean of all atoms": 0.06}, "homo_lumo_gap_eV": {"r²SCAN+rVV10": 3.3, "HSE06-D3(BJ)": 4.12}}, {"state": "the path's start", "is": "a minimum", "energy_eV": -0.27, "lengths_Å": {"Si161–Si11": 4.69, "Si161–Cl159": 3.22, "Si11–Cl159": 2.07}, "bonded_neighbours_Å": {"Si11": "Cl159 2.07, Si27 2.34, Si12 2.41, Ge23 2.38", "Cl159": "Si11 2.07", "Si161": "Cl162 2.09, Cl163 2.09"}, "loewdin_charges_e": {"Si11": 0.38, "Cl159": -0.17, "Si161": 0.55, "mean of all atoms": 0.04}, "gap_eV": {"r²SCAN+rVV10": 1.8, "HSE06-D3(BJ)": 2.26}, "dipole_e_Å": -1.52}, {"state": "the saddle", "is": "a saddle", "energy_eV": 0.01, "lengths_Å": {"Si161–Si11": 2.74, "Si161–Cl159": 2.51, "Si11–Cl159": 2.2}, "angles_deg": {"Cl159–Si11–Si161": 60, "Si11–Cl159–Si161": 71}, "imaginary_wavenumber_per_cm": 78, "bonded_neighbours_Å": {"Si11": "Cl159 2.20, Si27 2.35, Si12 2.45, Ge23 2.42", "Cl159": "Si11 2.20, Si161 2.51", "Si161": "Cl163 2.06, Cl162 2.07, Cl159 2.51"}, "loewdin_charges_e": {"Si11": 0.3, "Cl159": -0.13, "Si161": 0.6, "mean of all atoms": 0.04}, "gap_eV": {"r²SCAN+rVV10": 1.72, "HSE06-D3(BJ)": 2.16}, "dipole_e_Å": -1.32}, {"state": "the path's end", "is": "a minimum", "energy_eV": -1.71, "lengths_Å": {"Si161–Si11": 2.36, "Si161–Cl159": 2.02, "Si11–Cl159": 3.75}, "bonded_neighbours_Å": {"Si11": "Si161 2.36, Si27 2.37, Si12 2.43, Ge23 2.42", "Cl159": "Si161 2.02", "Si161": "Cl159 2.02, Cl163 2.03, Cl162 2.04, Si11 2.36"}, "loewdin_charges_e": {"Si11": -0.01, "Cl159": -0.18, "Si161": 0.94, "mean of all atoms": 0.04}, "gap_eV": {"r²SCAN+rVV10": 1.82, "HSE06-D3(BJ)": 2.28}, "dipole_e_Å": -1.28}]}, "structures": {"about": "Positions in Å of the reacting groups and the atoms that hold them, with the vacuum along +z. The slab is periodic in its plane, so two bonded atoms may be printed a cell apart. The minima and saddles are r²SCAN+rVV10's.", "the path's start": "Si11 8.44 7.74 15.16; Si12 10.85 7.69 15.14; Ge23 7.77 5.81 13.95; Si27 7.82 9.62 13.92; Cl159 7.70 7.73 17.09; Si161 9.18 9.16 19.57; Cl162 9.52 7.24 20.33; Cl163 7.22 9.51 20.21", "the saddle": "Si11 8.46 7.80 15.28; Si12 10.90 7.67 15.12; Ge23 7.81 5.87 13.97; Si27 7.84 9.62 13.94; Cl159 6.87 7.51 16.78; Si161 8.93 8.36 17.93; Cl162 9.43 6.52 18.74; Cl163 8.10 9.36 19.53", "the path's end": "Si11 8.54 7.75 15.32; Si12 10.95 7.71 15.08; Ge23 7.81 5.83 14.05; Si27 7.84 9.59 14.00; Cl159 6.57 7.35 18.49; Si161 8.40 7.61 17.67; Cl162 9.54 5.99 18.17; Cl163 9.28 9.23 18.52"}, "run_times": ["relaxations with the learned potential PET-MAD and D3(BJ) (160 atoms): 29 s on 8 vCPUs (AMD EPYC).", "search for the step's paths with the learned potential PET-MAD and D3(BJ) (163 atoms): 701 s on 16 vCPUs (AMD EPYC).", "r²SCAN+rVV10 relaxation in our DFT code, with the learned potential PET-MAD choosing the steps, 2 runs (160 to 163 atoms): 89 to 133 s each on 16 vCPUs (AMD EPYC).", "r²SCAN+rVV10 single point in our DFT code, with a search for lower electronic states, 5 runs (160 to 163 atoms): 135 to 281 s each on 16 vCPUs (AMD EPYC).", "r²SCAN+rVV10 relaxation of a molecule in our DFT code, with the learned potential PET-MAD choosing the steps (3 atoms): 15 s on 8 vCPUs (AMD EPYC).", "r²SCAN+rVV10 single point of a molecule in our DFT code, with a search for lower electronic states (3 atoms): 24 s on 8 vCPUs (AMD EPYC).", "r²SCAN+rVV10 search for saddles and their ends in our DFT code, with the learned potential PET-MAD choosing the steps (163 atoms): 525 s on 16 vCPUs (AMD EPYC).", "rev-vdW-DF2 single point of a molecule in our DFT code, with a search for lower electronic states (3 atoms): 11 s on 8 vCPUs (AMD EPYC).", "RPBE single point of a molecule in our DFT code, with a search for lower electronic states (3 atoms): 6 s on 8 vCPUs (AMD EPYC).", "HSE06-D3(BJ) single point of a molecule in our DFT code, with a search for lower electronic states (3 atoms): 16 s on 8 vCPUs (AMD EPYC).", "ωB97M-V single point of a molecule in our DFT code, with a search for lower electronic states (3 atoms): 31 s on 8 vCPUs (AMD EPYC).", "rev-vdW-DF2 single point in our DFT code, with a search for lower electronic states (160 atoms): 110 s on 16 vCPUs (AMD EPYC).", "RPBE single point in our DFT code, with a search for lower electronic states (160 atoms): 73 s on 16 vCPUs (AMD EPYC).", "HSE06-D3(BJ) single point in our DFT code, with a search for lower electronic states (160 atoms): 27 s on one H200.", "ωB97M-V single point in our DFT code, with a search for lower electronic states (160 atoms): 87 s on one H200.", "rev-vdW-DF2 single points on 3 structures in our DFT code, with a search for lower electronic states (163 atoms): 349 s on 16 vCPUs (AMD EPYC).", "RPBE single points on 3 structures in our DFT code, with a search for lower electronic states (163 atoms): 286 s on 16 vCPUs (AMD EPYC).", "HSE06-D3(BJ) single points on 3 structures in our DFT code, with a search for lower electronic states (163 atoms): 102 s on one H200.", "ωB97M-V single points on 3 structures in our DFT code, with a search for lower electronic states (163 atoms): 278 s on one H200.", "r²SCAN+rVV10 force constants by finite differences in our DFT code, 4 runs (160 to 163 atoms): 485 to 875 s each on 16 vCPUs (AMD EPYC).", "r²SCAN+rVV10 force constants by finite differences in our DFT code (3 atoms): 42 s on 8 vCPUs (AMD EPYC).", "single points of a molecule or a capped cluster in HSE06-D3(BJ), ωB97M-V, r²SCAN+rVV10, in a triple-zeta basis, in our DFT code, 5 runs (3 to 17 atoms): 6 to 24 s each on 8 vCPUs (AMD EPYC).", "CCSD(T) of a molecule or a capped cluster in a triple-zeta basis, with MP2 in a quadruple-zeta one, in our DFT code, 4 runs (14 to 17 atoms): 48 to 127 s each on 16 vCPUs (AMD EPYC, Intel Xeon).", "CCSD(T) of a molecule or a capped cluster in a triple-zeta basis, with MP2 in a quadruple-zeta one, in our DFT code (3 atoms): 19 s on 8 vCPUs (Intel Xeon)."]}